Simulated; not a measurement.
{"formula": "PbFe(SeO4)2", "space_group": "C2/m", "property": "refractive index and optical absorption", "method": {"name": "r²SCAN+U by independent particles, moved to HSE06's gap, without excitons, local fields, phonons or spin–orbit coupling", "program": "dft", "known_error": "We have no test on magnets, and in our tests on 54 other crystals with direct gaps over 1.2 eV, it missed the refractive index measured below the gap by 3% on average."}, "notes": ["In a magnet one shift for all transitions is crude, and those within an ion's own shell, which colour many such crystals, are missing. If p, d or f levels of Pb form a band edge, spin–orbit coupling mixes them, which can brighten a weak or forbidden transition, though not one that parity forbids, and can shrink the spread between polarisations.", "The onsets share the error of HSE06's gap. In our tests on 44 magnetic insulators of 3d metals, HSE06 missed the measured gap, mostly an edge of absorption, by 0.7 eV on average, and was usually too wide.", "The remaining notes are on the crystal's structure and ground state.", "In our tests on oxides, the gap in r²SCAN with a U missed measured ones by 0.5 eV on average, and was about as often too wide as too narrow.", "With spin–orbit coupling a gap in r²SCAN+U is usually too narrow, so it needn't be nearer the real one than the gap without.", "r²SCAN+U can choose the wrong magnetic order, or give one to a crystal that really has none."], "caution": "Some of these results are doubtful; see the notes after them.", "values": {"refractive_index_at_long_wavelengths": 1.89, "electronic_permittivity": 3.59, "refractive_index_at_589_nm": 1.94, "refractive_index_at_589_nm_by_polarisation": {"perpendicular to the bc plane": 1.91, "along b": 1.94, "along c": 1.97}, "birefringence_at_long_wavelengths": 0.059, "birefringence_at_589_nm": 0.062, "abbe_number": 25, "onset_of_direct_absorption_at_1_per_μm_eV": 3.27, "onset_above_band_gap_eV": 0.39, "onset_of_direct_absorption_at_10_per_μm_eV": 4.83, "direct_absorption_at_589_nm_per_μm": 0, "efficiency_of_an_ideal_solar_cell_0.5_μm_thick_by_direct_absorption_percent": 2.1}, "structure": {"cell": {"a": 8.346, "b": 5.61, "c": 7.545, "beta": 94.3}, "sites": [["Pb", "2a", 0, 0, 0], ["Fe", "2c", 0, 0, 0.5], ["Se", "4i", 0.3704, 0, 0.7185], ["O", "4i", 0.2432, 0, 0.5436], ["O", "4i", 0.2935, 0, 0.9127], ["O", "8j", 0.016, 0.257, 0.2872]], "relaxed_in": "r²SCAN+U (U = 2.5 eV on Fe)", "starting_structure": "a calculated one, made by putting other elements into a structure from the Materials Project or the Crystallography Open Database and relaxing it with the learned potential PET-OMat"}, "ground_state": {"method": "r²SCAN+U", "program": "dft", "energy_above_hull_meV_per_atom": 54, "magnetic_order": "antiferromagnetic"}, "notes_on_the_results": {"notes": ["Every transition is moved up by 0.58 eV, which makes the least direct gap 2.94 eV, as in HSE06. The band gap in HSE06 is 2.87 eV, and without phonons nothing is absorbed between the two.", "The transition across r²SCAN+U's least direct gap is forbidden or nearly so: its Kane energy 2|p|²/m is under 0.01 eV. The first transition at that point whose mean Kane energy is 1 eV or more lies 1.96 eV higher.", "Direct absorption that is under 1 per μm, but can still matter in a thick piece, begins at the least direct gap of 2.94 eV.", "Some polarisation reaches 1 per μm at 3.21 eV, and at 4.56 eV all of them do, a spread of 1.35 eV. The first polarisation lies at 6° from b and the last at 12° from b, 18° apart. In between, the strongest absorption falls back to 1.1 per μm, at 4.32 eV.", "Up to 10 eV, the mean ε₂, smoothed by 0.1 eV, has peaks of 0.28 at 3.4 eV, 4.0 at 6.8 eV, 3.5 at 8.5 eV and 3.9 at 9.7 eV.", "Sunlight (AM1.5G) offers 2.6 mA/cm² above the band gap of 2.87 eV, of which a film 500 nm thick on a mirror, with no reflection at its front, absorbs 0.9 by direct transitions. With only the radiative loss of a perfect absorber with that gap, a film's efficiency would be 2.1%.", "Spin–orbit coupling, which is left out, narrows the band gap by an estimated 0.20 eV, and may move the onsets by as much. The Abbe number would be lower, with the edge so near to blue light."]}, "run_times": {"this_property": ["HSE06 single point with band energies (24 atoms, 24 k-points, bands at 8 k-points, spin-polarised): 4.0 min on 16 vCPUs (Intel Xeon).", "r²SCAN+U single point with independent-particle optics (24 atoms, 128 k-points, 195 bands, k·p interpolation between the k-points, spin-polarised): 3.4 min on 16 vCPUs (Intel Xeon).", "r²SCAN+U single point with independent-particle optics (24 atoms, 128 k-points, 1 k-point for the optics, 45 empty bands, spin-polarised): 46 s on 16 vCPUs (AMD EPYC).", "Together these used 2.2 vCPU-hours."]}}